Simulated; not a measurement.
{"formula": "CuMnFeO4", "space_group": "P4_122", "property": "a calculation that gave no result", "of": {"calculation": "magnetocrystalline anisotropy", "settings": {"functional": "r2SCAN", "self-consistent": false}}, "method": {"name": "magnetocrystalline anisotropy, for the crystal as relaxed in r²SCAN+U (U = 3 eV on Cu, 1.7 eV on Mn and 2.5 eV on Fe)", "program": "dft"}, "notes": ["The remaining notes are on the crystal's structure and ground state.", "In our tests on oxides, the gap in r²SCAN with a U missed measured ones by 0.5 eV on average, and was about as often too wide as too narrow.", "r²SCAN+U can choose the wrong magnetic order, or give one to a crystal that really has none."], "structure": {"cell": {"a": 5.927, "c": 8.349}, "sites": [["Cu", "4c", 0.2535, 0.2535, 0.375], ["Mn", "4a", 0, 0.244, 0], ["Fe", "4b", 0.5, 0.2444, 0], ["O", "8d", 0.0198, 0.238, 0.7692], ["O", "8d", 0.2377, 0.4627, 0.9921]], "relaxed_in": "r²SCAN+U (U = 3 eV on Cu, 1.7 eV on Mn and 2.5 eV on Fe)", "starting_structure": "a calculated one from the Open Quantum Materials Database"}, "ground_state": {"method": "r²SCAN+U", "program": "dft", "energy_above_hull_meV_per_atom": 37, "magnetic_order": "ferrimagnetic"}, "notes_on_the_results": {"notes": ["The anisotropy is not settled, since the spins' response to spin–orbit coupling comes out unstable. An unstable response may be the method's fault, or the calculated collinear order may be no minimum."]}, "run_times": {"this_calculation": ["r²SCAN single point with force-theorem magnetic anisotropy, stopped by an error, 3 runs (28 atoms, 64 k-points, spin-polarised): 65 s to 2.6 min each on 16 vCPUs (AMD EPYC), summing to 5.3 min."]}}